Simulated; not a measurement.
{"formula": "CuGaO2", "space_group": "R-3m", "property": "relaxed structure and ground state", "method": {"name": "vdW-DF-cx", "program": "VASP 6.6.1", "in_general": "The crystal is relaxed with density functional theory in VASP, a plane-wave PAW code, using vdW-DF-cx, a nonlocal van der Waals functional, with spin. DFT starts from a learned potential's guess (PET-MAD or PET-OMat) where that lies near the starting structure, and from the starting structure too where the guess goes far. A few collinear magnetic orders are tried wherever a moment survives, and the relaxation keeps the starting symmetry unless such an order lowers it. All this is at 0 K, for perfectly ordered crystals, without zero-point energy, spin–orbit coupling or a Hubbard U. VASP gives the energies, forces and stresses, and our own optimiser moves the atoms and the cell, with the stress corrected for the finite cutoff."}, "structure": {"cell": {"a": 2.978, "c": 17.216}, "sites": [["Cu", "3a", 0, 0, 0], ["Ga", "3b", 0, 0, 0.5], ["O", "6c", 0, 0, 0.1076]], "relaxed_in": "vdW-DF-cx", "starting_structure": "a calculated one from the Materials Project", "before_relaxation": {"space_group": "R-3m", "cell": {"a": 2.971, "c": 17.187}, "sites": [["Cu", "3a", 0, 0, 0], ["Ga", "3b", 0, 0, 0.5], ["O", "6c", 0, 0, 0.1078]]}}, "values": {"volume_Å3_per_atom": 11.02, "density_g_per_cm3": 6.23, "formation_energy_eV_per_atom": -1.402, "band_gap_eV": 0.94, "least_direct_gap_eV": 1.67, "magnetic_order": "none"}, "notes_on_the_results": {"notes": ["Relaxed CuGaO₂: space group R-3m, 4 atoms in the primitive cell, 11.02 Å³ per atom, 6.23 g/cm³", "Neighbours: Cu has 2 O at 1.85 Å (180° apart). Ga has 6 O at 2.00 Å [GaO₆ octahedron, angles 84 to 96°]. O has 1 Cu at 1.85 Å and 3 Ga at 2.00 Å. The shortest Cu–Cu distance is 2.98 Å, Ga–Ga 2.98 Å and Cu–Ga 3.35 Å.", "Formation energy: −1.402 eV per atom, from fcc Cu (space group Fm-3m), α-Ga (space group Cmce) and O₂ molecules.", "Magnetism: no moments. No lower state came from starting with parallel or opposed spins.", "Band gap (vdW-DF-cx): 0.94 eV, indirect, from the zone-boundary point k = (0, 0.5, 1) to Γ. The least direct gap is 1.67 eV, at Γ. Here k is in the reciprocal axes of the conventional cell."]}, "run_times": {"this_calculation": ["The learned potential PET-MAD, first guess at the structure, which DFT may not use (4 atoms): 10 s on 4 vCPUs (AMD EPYC).", "VASP, vdW-DF-cx single point, 5 runs: from 15 s (4 atoms, 256 k-points, light settings) to 58 s (8 atoms, 128 k-points, spin-polarised, light settings) on 16 vCPUs, summing to 2.4 min.", "The learned potential PET-OMat, finite-difference Hessian to precondition DFT's relaxation (4 atoms): 11 s on 4 vCPUs (AMD EPYC).", "VASP, vdW-DF-cx relaxation (4 atoms, 256 k-points, 3 steps): 40 s on 16 vCPUs (Intel Xeon).", "VASP, vdW-DF-cx single point with band energies (4 atoms, 500 k-points, bands at 340 k-points): 54 s on 16 vCPUs (Intel Xeon).", "Together these used 65 vCPU-minutes."]}}